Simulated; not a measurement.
{"formula": "Ca4Ga2Sn5", "space_group": "P2/m", "property": "relaxed structure and formation energy", "method": {"name": "r²SCAN", "program": "dft", "known_error": "On alloys and other crystals with few anions or none in our tests, it missed measured formation enthalpies by 0.05 eV per atom and volumes by 1.5% on average. Its competing phases and elements may have used any of our builds. Put on one zero, their energies agreed within 0.13 meV per atom in nine of ten, but about one magnetic run in fifty ended in another state."}, "notes": ["A learned potential took the relaxation's first steps, and DFT finished it. No distortion of lower symmetry was looked for, except any that an order of spins or orbitals brings, so the crystal may be unstable against one.", "The values with spin–orbit coupling rest on a further run, with no atom moved. All the others leave it out.", "The hull is built from a list of measured and predicted phases of these elements, in the same method. Most of those were relaxed by a learned potential and then loosely by DFT, which in a few left the potential's cell as it was.", "The states at the Fermi level are averaged over about 0.1 eV.", "A label such as Ca1 counts that element's sites, in the structure's order.", "The formation energy is relative to fcc Ca, α-Ga and grey Sn.", "Our list of phases has no other structure of this formula, so none was compared.", "r²SCAN puts grey tin, the reference for Sn, about 0.1 eV per atom too far below white tin, the metal (against the real difference in Mehl et al., arXiv:2010.07168). So a metal's formation energy can be about 0.1 eV too high for each Sn atom, as our fit to measured intermetallics also finds, with a wide scatter. That changes its energy above the hull only where elemental Sn is a competing phase."], "values": {"formation_energy_eV_per_atom": -0.486, "energy_above_hull_meV_per_atom": 125, "cohesive_energy_eV_per_atom": 3.24, "band_gap_eV": 0.0, "states_at_fermi_level_per_eV_per_atom": 0.39, "unenhanced_sommerfeld_coefficient_mJ_per_K2_per_mol_of_atoms": 0.93, "density_g_per_cm3": 5.25, "volume_Å3_per_atom": 25.7, "magnetic_order": "none", "formation_energy_with_spin_orbit_eV_per_atom": -0.486, "band_gap_with_spin_orbit_eV": 0.0, "states_at_fermi_level_with_spin_orbit_per_eV_per_atom": 0.39, "dimensions_of_bonding": 3, "is_polar": false, "nearest_neighbours_Å": {"Ga–Ga": 2.68, "Ga–Sn": 2.91, "Sn–Sn": 3.14, "Ca–Ga": 3.19}, "neighbours": {"Ca1": "4 Ga (2 at 3.19 and 2 at 3.21 Å), 6 Sn (2 at 3.27, 2 at 3.31 and 2 at 3.35 Å) and 3 Ca (2 at 3.48 and 1 at 3.73 Å)", "Ca2": "2 Ga at 3.28 Å, 8 Sn at 3.28 to 3.37 Å and 3 Ca (2 at 3.48 and 1 at 3.71 Å)", "Ga": "1 Ga at 2.68 Å, 2 Sn at 2.91 Å and 6 Ca (2 at 3.19, 2 at 3.21 and 2 at 3.28 Å)", "Sn1": "6 Sn (2 at 3.14, 2 at 3.17 and 2 at 3.48 Å) and 4 Ca at 3.28 Å", "Sn2": "1 Ga at 2.91 Å, 4 Sn (1 at 3.14, 1 at 3.40 and 2 at 3.48 Å) and 6 Ca (2 at 3.31, 2 at 3.33 and 2 at 3.35 Å)", "Sn3": "1 Ga at 2.91 Å, 4 Sn (1 at 3.17, 1 at 3.40 and 2 at 3.48 Å) and 6 Ca (2 at 3.27, 2 at 3.34 and 2 at 3.37 Å)"}, "lowest_mixture_of_other_formulas": [{"formula": "CaGaSn", "space_group": "P6_3/mmc", "share_of_atoms": 0.545, "formation_energy_eV_per_atom": -0.595, "structure_is_from": "the Materials Project"}, {"formula": "CaSn2", "space_group": "R-3m", "share_of_atoms": 0.273, "formation_energy_eV_per_atom": -0.548, "structure_is_by_analogy": true}, {"formula": "CaSn", "space_group": "Cmcm", "share_of_atoms": 0.182, "formation_energy_eV_per_atom": -0.75, "structure_is_from": "the Materials Project"}], "energy_above_that_mixture_meV_per_atom": 125}, "structure": {"cell": {"a": 7.962, "b": 3.482, "c": 10.217, "beta": 93.49}, "sites": [["Ca", "2m", 0.2249, 0, 0.5636], ["Ca", "2m", 0.326, 0, 0.1127], ["Ga", "2n", 0.4415, 0.5, 0.3743], ["Sn", "1b", 0, 0.5, 0], ["Sn", "2n", 0.0823, 0.5, 0.3041], ["Sn", "2n", 0.3193, 0.5, 0.8294]], "relaxed_in": "r²SCAN", "before_relaxation": {"source": "a calculated one from the Alexandria database", "space_group": "P2/m", "cell": {"a": 8.042, "b": 3.499, "c": 10.276, "beta": 93.49}, "sites": [["Ca", "2m", 0.2249, 0, 0.5646], ["Ca", "2m", 0.327, 0, 0.1137], ["Ga", "2n", 0.4408, 0.5, 0.3743], ["Sn", "1b", 0, 0.5, 0], ["Sn", "2n", 0.081, 0.5, 0.3042], ["Sn", "2n", 0.3204, 0.5, 0.8309]]}}, "notes_on_the_results": {"notes": ["No moments survive from a start with parallel spins."]}, "run_times": {"relaxation_and_ground_state": ["The learned potential PET-MAD, first guess at the structure, which DFT may not use (11 atoms): 6 s on 4 vCPUs (AMD EPYC).", "r²SCAN single point, 2 runs (11 atoms): 26 s (36 k-points, spin-polarised) and 31 s (120 k-points, light settings) on 4 vCPUs (Intel Xeon).", "r²SCAN single point, 2 runs (11 atoms): 15 s (320 k-points) and 17 s (120 k-points, spin-polarised, light settings) on 16 vCPUs (Intel Xeon).", "r²SCAN relaxation, 2 runs (11 atoms, 5 steps): 23 s (140 k-points) and 40 s (320 k-points) on 16 vCPUs (Intel Xeon).", "r²SCAN single point with band energies (11 atoms, 160 k-points, bands at 253 k-points): 14 s on 16 vCPUs (Intel Xeon).", "r²SCAN single point with density of states (11 atoms, 72 k-points, 576-point k-mesh for the density of states): 21 s on 16 vCPUs (Intel Xeon).", "r²SCAN+SOC single point with density of states (11 atoms, 72 k-points, 576-point k-mesh for the density of states): 83 s on 16 vCPUs (Intel Xeon).", "Together these used 61 vCPU-minutes."]}}